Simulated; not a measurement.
{"formula": "Sr6Fe(CN2)2N3", "space_group": "P2_12_12", "property": "lattice thermal conductivity", "of": {"temperature_K": 600}, "method": {"name": "the phonons' Boltzmann equation with three-phonon, four-phonon and isotope scattering but none by spins, and wave-like tunnelling between branches, on forces from r²SCAN", "program": "The DFT code, phono3py 4.13 and FourPhonon 1.3, with our own scripts for the force constants", "known_error": "In our tests near 300 K, some in PBEsol, crystals that were too anharmonic for this method or had imaginary modes came out at 0.3 to 4 times the measured value."}, "notes": ["An element's sites are numbered in the order in which the structure lists them.", "Wavevectors q are in the reciprocal axes of the conventional cell.", "The remaining notes are on the crystal's structure and ground state.", "r²SCAN can choose the wrong magnetic order, or give one to a crystal that really has none."], "caution": "Some of these results are doubtful; see the notes after them.", "structure": {"cell": {"a": 9.91, "b": 14.722, "c": 3.851}, "sites": [["Sr", "4c", 0.0712, 0.3903, 0.4457], ["Sr", "4c", 0.099, 0.8333, 0.9858], ["Sr", "4c", 0.244, 0.5572, 0.9459], ["Fe", "2a", 0, 0, 0.5181], ["C", "4c", 0.2266, 0.2195, 0.6794], ["N", "2b", 0, 0.5, 0.9384], ["N", "4c", 0.1333, 0.2484, 0.8591], ["N", "4c", 0.1681, 0.9448, 0.5221], ["N", "4c", 0.1712, 0.6922, 0.4713]], "relaxed_in": "r²SCAN", "starting_structure": "a measured one from the Crystallography Open Database"}, "values": {"conductivity_W_per_m_K": null}, "ground_state": {"method": "r²SCAN", "program": "dft", "energy_above_hull_meV_per_atom": 0, "magnetic_order": "antiferromagnetic", "kind_of_order_is_decided_in_this_method": false}, "notes_on_the_results": {"notes": ["The conductivity isn't settled, since the calculation gives its phonons a mean width of 11.5% of their frequencies, which is too wide for the method, whose limit is 8%. That width may be the method's error, since the crystal has stiff bonds, with phonons up to 2051 cm⁻¹, and where such bonds swing, as in a molecular ion, this method can overstate four-phonon scattering. Without four-phonon scattering, whose calculated rates are unsure once they are so high, the mean width would be 5.0%. The fitted force constants give no imaginary phonon.", "The solution itself came to 1.06 W/(m K), as a mean over directions. That and the figures below may be far off, and count as no values. In our tests, crystals that were too anharmonic mostly came out at 0.4 to 0.9 times their measured conductivities, but CuI at 4 times. The force constants were fitted to the forces in 36 randomly displaced supercells, with Born charges found by perturbation theory with PBEsol+U, on the crystal as relaxed in that, with a U of 3.5 eV on Fe.", "By direction, the solution came to 1.23 W/(m K) along a, 0.68 along b and 1.26 along c.", "The forces are those of the antiferromagnetic state that was calculated, at 0 K. Its spins then have less symmetry than the crystal, so the fit averages the force constants over their domains, and misses the harmonic forces by 0.4%. Heat that the spins carry is left out, and so is their scattering of phonons. That scattering would lower the lattice's part, above all where the spins are disordered. In our test at 300 K, MnF₂, MnO and MnTe, and NiO and Fe₂O₃ with a U, came out at 0.7 to 1.4 times their measured conductivities, but Cr₂O₃ at 3.4 times.", "The heat capacity is 2.14 MJ/(m³ K). In displacements as large as classical thermal motion's, the cubic forces are 26% of the harmonic ones. The strongest bonds set that figure, which says little of a loosely held atom. Over all the modes, most of which carry little heat, the phonons' widths are on average 11.5% of their frequencies, and would be 5.0% without four-phonon scattering. Four-phonon collisions make 32% of the scattering of those that carry the heat.", "Half of the heat is carried by phonons below 50 cm⁻¹, and nine tenths below 291, in a spectrum that reaches 2051 and whose widest gap runs from 1284 to 2010. Half is carried by free paths of over 4.1 nm, in modes that hold 1.0% of the heat capacity. Half is carried by phonons that are faster than 2.4 km/s, and half by those that live longer than 1.7 ps. These medians follow whichever modes still carry the heat, so more scattering can raise them.", "By frequency, in steps of 50 cm⁻¹ from zero, the shares of the heat are 50, 28, 9, 2, 0, 1, 3 and 1%, with 5% above 400. By branch, counted from the lowest at each wavevector, the first 6 carry 13, 25, 13, 7, 7 and 3%, and the other 90 together 33%.", "These are the 8 modes with the largest shares of the heat on this mesh of 165 wavevectors, each with its number of equivalent wavevectors, its frequency, speed and lifetime, and their joint share: branch 3 at q = (0, 0, 1/11), ×2, 37 cm⁻¹, 4.6 km/s, 5.0 ps, 3.6%; branch 3 at q = (1/5, 0, 0), ×2, 36 cm⁻¹, 5.1 km/s, 4.7 ps, 3.4%; branch 2 at q = (0, 1/3, 1/11), ×4, 29 cm⁻¹, 2.5 km/s, 8.3 ps, 3.0%; branch 2 at q = (1/5, 1/3, 1/11), ×8, 35 cm⁻¹, 2.6 km/s, 4.0 ps, 2.7%; branch 2 at q = (1/5, 1/3, 0), ×4, 28 cm⁻¹, 2.7 km/s, 6.8 ps, 2.7%; branch 5 at q = (1/5, 1/3, 0), ×4, 49 cm⁻¹, 4.2 km/s, 2.7 ps, 2.7%; branch 2 at q = (1/5, 0, 0), ×2, 19 cm⁻¹, 2.6 km/s, 13 ps, 2.4%; branch 2 at q = (1/5, 0, 1/11), ×4, 30 cm⁻¹, 2.8 km/s, 5.5 ps, 2.3%. The modes nearest Γ also stand for the longer waves that the mesh misses, so their shares, and those of the lowest frequencies, depend on the mesh. The four-phonon rates are sampled at random, so the lifetime and share of a mode that is scattered mostly that way can be far off.", "It would be 27% higher without four-phonon scattering, the same with one isotope of each element, and the same by relaxation times, which treat every collision as resisting the flow. Tunnelling between modes gives 50% of it, or 0.53 W/(m K), which is left out of the shares of the heat above. Our own correction for the longest sound waves, which phono3py's mesh samples poorly, gives 7% of the conductivity. In grains of 100 nm, whose walls scatter every phonon, it is 1.01 W/(m K), or 95% as much. That includes 0.53 W/(m K) of tunnelling, which was calculated again with the walls' scattering added to the modes' widths. Of the heat in those grains, tunnelling aside, half is carried below 57 cm⁻¹ and nine tenths below 305, and the lowest three branches carry 48%. With tunnelling, the conductivity within such a grain is 1.17 W/(m K) along a, 0.65 along b and 1.21 along c. Tunnelling isn't calculated again for the mean values without four-phonon scattering and with one isotope of each element, but is held at 0.53 W/(m K).", "By the fitted force constants, the lowest optical mode at Γ is 37 cm⁻¹, moving the atoms mostly along c, with 82% of its kinetic energy on Sr (34% on Sr1 and 27% on Sr3); and the lowest mode of the waves that double the cell, at q = (0, 1/2, 0), is 24 cm⁻¹, moving the atoms mostly along c, with 78% of its kinetic energy on Sr (29% on Sr1 and 25% on Sr3) and 12% on N. Under 40 cm⁻¹ the fit can be off by tens of cm⁻¹, and can hide a weak instability. A mode can be low because its atoms are heavy, so these shares needn't show which atom is held most loosely.", "At 600 K its phonons are strongly damped. Heat then also shifts their frequencies, which is left out, and can change the value by a third or more. The widths and the four-phonon share may be too high, and the conductivity too low, since the crystal has stiff bonds, with phonons up to 2051 cm⁻¹, and where such bonds swing, as in a molecular ion, this method can overstate four-phonon scattering.", "Its harmonic spectrum, by frozen waves, leaves it unsettled whether any mode is imaginary. The lowest came out at 108i cm⁻¹ at q = (1/2, 1/2, 0). Harmonic force constants are symmetric, but those from this crystal's frozen waves depart from that by up to 1.2 eV/Å², where under 0.01 is usual. So the waves' forces are unsound, perhaps because the electrons didn't keep one state as the atoms moved, and they don't show whether the crystal would distort. The same may have spoilt the numbers here.", "The remaining notes are on the crystal's structure and ground state.", "Without a U, the gap in r²SCAN of a compound with moments on an open d shell can be several times too narrow."]}, "run_times": {"this_property": ["Drawing of randomly displaced supercells: 5 s on 4 vCPUs (AMD EPYC).", "r²SCAN single point, 6 runs (spin-polarised): from 14 min (192 atoms, 4 k-points) to 35 min (192 atoms, 2×2×2 k-mesh) on 16 vCPUs (AMD EPYC), summing to 2.0 h.", "r²SCAN single point, 2 runs (320 atoms, 2×2×2 k-mesh, spin-polarised): 46 to 57 min each on 32 vCPUs (Intel Xeon).", "r²SCAN single point, 32 runs (spin-polarised): from 8.0 min (192 atoms, 4 k-points) to 37 min (256 atoms, 4 k-points) on 16 vCPUs (AMD EPYC), summing to 11 h.", "PBEsol+U single point, 3 runs (64 atoms, spin-polarised): from 45 s (10 k-points) to 2.2 min (40 k-points) on 16 vCPUs (AMD EPYC), summing to 4.2 min.", "PBEsol+U search for the lowest filling of the orbitals (64 atoms, 4 k-points, spin-polarised, light settings): 10 min on 16 vCPUs (AMD EPYC).", "PBEsol+U relaxation (64 atoms, 10 k-points, spin-polarised, 6 steps): 3.6 min on 16 vCPUs (AMD EPYC).", "PBEsol+U single point with band energies, 2 runs (64 atoms, 40 k-points, spin-polarised): 2.4 min (bands at 20 k-points) and 3.0 min (bands at 33 k-points) on 16 vCPUs (AMD EPYC).", "PBEsol+U DFPT permittivity and Born charges with their ground state (64 atoms, 24 k-points, spin-polarised): 3.4 h on 32 vCPUs (Intel Xeon).", "phono3py and FourPhonon, phonon Boltzmann transport with three-phonon scattering and randomly sampled four-phonon processes, after a fit of force constants to given forces (32 atoms, 165 three-phonon q-points): 11 min on 16 vCPUs (AMD EPYC).", "Together these used 387 vCPU-hours."]}}